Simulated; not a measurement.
{"step": "SiH3Cl* → SiH2Cl* + H*", "covered_by": "iPr-amd*, 2 in the cell, or 1.3 a nm²", "abbreviations": {"iPr-amd": "N,N'-diisopropylacetamidinate, C8H17N2"}, "face": "CoSi(100)", "about": "Part of a network of reactions for the thermal atomic layer deposition of CoSi on itself. The slab was cut from the crystal at rev-vdW-DF2's lattice (a = 4.419 Å), and is 7.5 Å thick, with its lowest 50% of atoms held and Co and Si outermost. In rev-vdW-DF2 it had the lowest surface energy, by only 1 to 3%, of 29 endings of 6 low-index faces that aren't polar, each in its smallest cell, at chemical potentials midway between those of the film's equilibria with its two neighbouring solids. In rev-vdW-DF2's tests of this slab with Cl, CO and an adatom, a finer k-mesh than the energies' moved an energy of adsorption by up to 0.008 eV (0.5%), a wider cell (where the site was the same) by 0.005 eV (0.3%), and more held layers by 0.01 eV (0.7%), where the percentages are of those energies' mean size. The clean slab has no moment in rev-vdW-DF2, but r²SCAN+rVV10 has a magnetic state that is 20 meV an atom lower, which isn't used.", "method": "Plane-wave PAW DFT in our DFT code. rev-vdW-DF2 made the structures and vibrations, from starts that learned potentials proposed, and r²SCAN+rVV10, optB88-vdW and RPBE are single points on those structures. optB88-vdW is close kin to rev-vdW-DF2, so their agreement shows little. RPBE has no dispersion, so it binds large fragments too weakly, to the slab and to each other. A star marks what is adsorbed. Energies are electronic, with no zero-point energy unless they say so. PET-MAD ran with D3 dispersion. The slab is Co64Si64, with its lowest 64 atoms held, in a cell of 1.56 nm² by 25 Å, with a dipole correction. Its k-mesh is 2×2 shifted for structures and 2×2 shifted for energies, which are extrapolated from a Gaussian smearing of 0.2 eV. Each energy had a search for lower electronic states. rev-vdW-DF2's also tested for a magnet, and the other methods have spin only where it found one. In a bond or a structure the slab's atoms are marked (s) and the layer's (l), and z is from the slab's highest atom under the layer alone. Atoms count as bonded within 1.22 times the sum of their covalent radii plus 0.1 Å, and hollows of different stacking aren't told apart. Wavenumbers are with the slab held still, so by the reduced mass the stretch of a bond to one of its atoms is too low, by up to about half where that atom is much the lighter. The layer is held still too, so the stretch of a heavy atom's bond to one of its light atoms can be several times too low. The layer's copies are spectators, and whatever the equation names is added to them. Every structure has that same count, which stay whole on the slab but are arranged anew, and its energy is taken against the layer alone, as its own search arranged it, which needn't be the lowest way. What is added can squeeze the spectators into the rest of a small cell, which can cost more than on a wide face at this coverage. Only a metal atom that is added, bare or in a complex, may bond to spectators, and not if one of its ligands is their like. Any other bond to one counts as another species, and so as another step. Whether such a layer would form, or last at a process's temperature, isn't tested here. Each reactant and product is at its lowest found, in a cell of its own with the whole layer. But SiH3Cl* was sought by landing the free molecule, so a lower form may lie behind a barrier. A path may pass through such a form, and the values still count from the given one.", "the_layer_alone_in_rev-vdW-DF2": {"copies_by_their_bonds": {"N to 1 Co; N to 1 Si": 2}}, "search": "The learned potential PET-MAD began 18 scans and 40 guesses with the bonds half made, tried tops in 64 further arrangements of the spectators, and refined the lowest. DFT tried 3 of its lowest paths, and a lower one may exist. Moves between sites, of the spectators too, are taken to be faster than the step.", "known_errors": ["Against 15 barriers of small molecules on Ru, Rh, Ir and NiAl, derived from measurements (three are those of functionals that match molecular beams, one of them RPBE), the mean absolute error was 0.41 eV (46% of the mean size) in rev-vdW-DF2, 0.50 (55%) in r²SCAN+rVV10, 0.35 (39%) in optB88-vdW and 0.16 (18%) in RPBE. On average rev-vdW-DF2 put the 7 from the gas 0.56 eV (77%) too low, the 5 splittings on the surface 0.29 eV (31%) too low and the 3 recombinations 0.28 eV (22%) too high. In rev-vdW-DF2, 29 differences between them of over 0.2 eV (0.87 on average) were 58% off, and 86% had the right sign. So rev-vdW-DF2 missed our pass mark (0.2 eV and 25%, with differences under 50% off and 85% right in sign). RPBE met it. Trends between faces are barely tested. No measured case had a halogen, a precursor or a large ligand, or was on Mo or a silicide.", "That check is of clean faces. Among spectators only two values were checked, water's binding among O on Ru and CO's barrier to burning among O on Rh (with 0.44 of a layer, against the measured 0.5), and the mean absolute error was 0.18 eV (20% of the mean size) in rev-vdW-DF2, 0.33 (37%) in r²SCAN+rVV10, 0.18 (21%) in optB88-vdW and 0.27 (30%) in RPBE. These are too few for a pass.", "A lower arrangement may exist. A fragment that is no step's reactant has seldom had such a start.", "Of 161 random states and tops on covered faces, a search twice as long from another seed found one lower by over 0.1 eV for 29 (18%), by 1.12 eV at most, and only a higher one for 25. It found one for 1 of the 2 that had none.", "In 14 random cases with no spin in the narrower cells, VASP's r²SCAN+rVV10 gave the saddles' heights over their two ends within 0.008 eV of this program's on average (1.0% of their mean size), and 0.04 eV at worst."], "outcome": "The top is a saddle that was converged on DFT's forces, with a negative curvature along its mode. DFT relaxations from its two sides gave the structures before and after it. Those could stop at 0.05 eV/Å, so either may be a shelf and no true minimum.", "top_above_the_reactants_eV": {"covered": {"rev-vdW-DF2": 0.29, "r²SCAN+rVV10": 0.33, "optB88-vdW": 0.31, "RPBE": 0.35, "range": "0.06 eV, 19% of their mean size (0.04 eV without RPBE)"}}, "top_above_the_free_molecule_eV": {"covered": {"rev-vdW-DF2": -1.38, "r²SCAN+rVV10": -1.58, "optB88-vdW": -1.32, "RPBE": -0.07, "range": "1.51 eV, 139% of their mean size (0.26 eV without RPBE)", "signs": "agree"}, "clean": {"rev-vdW-DF2": -1.22, "r²SCAN+rVV10": -1.4, "optB88-vdW": -1.12, "RPBE": -0.39}}, "top_above_the_products_eV": {"covered": {"rev-vdW-DF2": 0.58, "r²SCAN+rVV10": 0.7, "optB88-vdW": 0.45, "RPBE": 0.66, "range": "0.25 eV, 42% of their mean size (0.25 eV without RPBE)"}, "clean": {"rev-vdW-DF2": 0.52, "r²SCAN+rVV10": 0.63, "optB88-vdW": 0.41, "RPBE": 0.43}}, "reaction_energy_eV": {"covered": {"rev-vdW-DF2": -0.29, "r²SCAN+rVV10": -0.37, "optB88-vdW": -0.14, "RPBE": -0.31, "range": "0.23 eV, 83% of their mean size (0.23 eV without RPBE)", "signs": "agree"}}, "rise_of_the_top_from_the_clean_face_eV": {"rev-vdW-DF2": -0.16, "r²SCAN+rVV10": -0.18, "optB88-vdW": -0.21, "RPBE": 0.31, "range": "0.52 eV, 242% of their mean size (0.05 eV without RPBE)", "signs": "differ, but only by RPBE's"}, "entrance": "PET-MAD pressed the molecule through the layer onto the slab and lifted it off in several ways, and DFT relaxed only the highest point of the lowest one or two, with the height of its centre held and springs that keep its bonds from stretching far, which can raise it. A point whose layer then moved by over 0.8 Å is passed over, so the easiest way in may be lower. It lay 5.8 Å from the slab, and at -0.14 eV against the free molecule in rev-vdW-DF2. So no clear barrier over the gas was seen, but the potential may hide one further in.", "rates": {"about": "By transition-state theory, at kT/h over the highest in free energy of the top and the two sides, with no tunnelling, diffusion or count of equivalent paths. Where two fragments meet, a constant is per site, and is to be multiplied by both coverages. The adsorbate's atoms vibrate harmonically on a rigid slab, with imaginary modes and those under 50 cm⁻¹ raised to that, which understates the entropy of what is loosely bound. They leave out the layer's own vibrations and the entropy of its arrangements.", "°C": [200, 300, 400], "forward": {"rev-vdW-DF2_zero_point_change_to_the_top_eV": -0.07, "rev-vdW-DF2_prefactor_over_the_top_at_300_°C_per_s": "1.5e+13", "log10_rate_constant_per_s": {"rev-vdW-DF2": [10.8, 11.2, 11.6], "r²SCAN+rVV10": [10.4, 10.9, 11.3], "optB88-vdW": [10.6, 11.1, 11.5], "RPBE": [10.2, 10.8, 11.2], "range": [0.6, 0.4, 0.4], "range_without_RPBE": [0.4, 0.3, 0.3]}}, "backward": {"rev-vdW-DF2_zero_point_change_to_the_top_eV": -0.02, "rev-vdW-DF2_prefactor_over_the_top_at_300_°C_per_s": "1.6e+13", "log10_rate_constant_per_s": {"rev-vdW-DF2": [7.1, 8.3, 9.0], "r²SCAN+rVV10": [5.9, 7.2, 8.2], "optB88-vdW": [8.6, 9.4, 10.0], "RPBE": [6.4, 7.6, 8.5], "range": [2.7, 2.2, 1.8], "range_without_RPBE": [2.7, 2.2, 1.8]}}, "from_the_gas": {"about": "Of an ideal gas that is trapped at every collision, and then either leaves or takes this step, on 15 sites a nm². It assumes a free way to where the path begins, which may be a ready hole in the layer, so the real chance may be orders of magnitude lower.", "collisions_per_site_and_s_at_10_Pa": [9900.0, 9000.0, 8300.0], "log10_chance_per_collision_if_the_way_in_is_free": {"rev-vdW-DF2": [0.0, 0.0, 0.0], "r²SCAN+rVV10": [0.0, 0.0, 0.0], "optB88-vdW": [0.0, 0.0, 0.0], "RPBE": [-2.8, -2.8, -2.9], "range": [2.8, 2.8, 2.9], "range_without_RPBE": [0.0, 0.0, 0.0]}}}, "in_rev-vdW-DF2": {"apart": {"SiH3Cl*": "Si to 1 Co; H to 1 Co; Cl to 1 Co", "H*": "H to 1 Co and 1 Si", "SiH2Cl*": "Si to 2 Co and 2 Si; H to 1 Co; Cl to 1 Co"}, "along_the_path": {"before": {"eV_against_the_top_on_the_structures_mesh": -0.3, "parting_Si1–H4_Å": 1.83, "bonded": "Si to 1 Co; H to 1 Co; Cl to 1 Co"}, "top": {"eV_against_the_top_on_the_structures_mesh": 0.0, "parting_Si1–H4_Å": 2.53, "bonded": "Si to 1 Co; H to 1 Co; Cl to 1 Co"}, "after": {"eV_against_the_top_on_the_structures_mesh": -0.03, "parting_Si1–H4_Å": 2.77, "bonded": "Si to 1 Co; H to 2 Co; Cl to 1 Co"}}, "at_the_top": {"bonds_to_the_slab_Å": {"Si1–Co(s)": [2.23], "H4–Co(s)": [1.56], "Cl5–Co(s)": [2.45]}, "own_bonds_Å": {"Si1–H2": 1.51, "Si1–H3": 1.51, "Si1–Cl5": 2.27}, "bader_charge_e": -0.39, "bader_charges_e": {"Si1": 1.82, "H2": -0.65, "H3": -0.66, "H4": -0.21, "Cl5": -0.69}, "work_function_eV": {"the_layer_alone": 3.44, "with_it": 3.6}, "wavenumbers_cm-1": "456i 92 110 118 174 293 321 418 466 651 757 933 1653 2034 2057", "to_the_nearest_spectators_Å": ["Si1–H(l) 2.96", "Cl5–H(l) 3.05"], "structure_Å": "Si1 0.00 0.00 1.95; H2 -0.65 0.93 2.94; H3 1.00 -0.74 2.81; H4 1.95 0.96 0.65; Cl5 -1.60 -1.60 2.06; Co(s) 0.59 0.71 -0.08; Co(s) -2.50 -2.29 -0.11; H(l) 2.44 1.20 3.11; H(l) -3.74 -3.64 2.84"}}, "notes": ["Some of the clean face's values are from a cell of another width."], "doubts": ["Some of these results are doubtful; see the notes after them."], "notes_on_the_results": {"doubts": ["On PET-MAD 8 of 56 starts of SiH3Cl* broke up, so it may split where it reaches the slab, as most of those starts put it in a ready hole in the layer. Its state is only the lowest that stayed whole."]}, "run_times": ["a search for a fragment's layers with the learned potential PET-MAD (236 atoms): 4,004 s on 16 vCPUs (AMD EPYC).", "anneals by molecular dynamics, and relaxations with a learned potential, and not DFT (182 atoms): 47 s on one shared H100.", "relaxations with a learned potential, and not DFT (182 atoms): 3 s on one shared H100.", "rev-vdW-DF2 relaxation of a slab in our DFT code, 4 runs (182 atoms): 355 to 525 s each on 16 vCPUs (AMD EPYC).", "rev-vdW-DF2 single point on a slab in our DFT code, with a search for lower electronic states, 3 runs (182 to 187 atoms): 168 to 2,221 s each on 16 vCPUs (AMD EPYC, Intel Xeon).", "a search for a fragment's poses with the learned potential PET-MAD (133 atoms): 544 s on 16 vCPUs (AMD EPYC).", "a search for a step's saddles with the learned potential PET-MAD, 2 runs (133 to 187 atoms): 1,229 to 2,710 s each on 16 vCPUs (AMD EPYC, Intel Xeon).", "a search for a fragment's poses among spectators with the learned potential PET-MAD (187 atoms): 2,492 s on 16 vCPUs (AMD EPYC).", "rev-vdW-DF2 search for a saddle and its ends in our DFT code, with the learned potential PET-MAD choosing the steps (187 atoms): 1,542 s on 16 vCPUs (AMD EPYC).", "r²SCAN+rVV10 single point on a slab in our DFT code, with a search for lower electronic states, 2 runs (182 to 187 atoms): 245 to 472 s each on 16 vCPUs (AMD EPYC).", "optB88-vdW single point on a slab in our DFT code, with a search for lower electronic states, 2 runs (182 to 187 atoms): 71 to 121 s each on 16 vCPUs (AMD EPYC, Intel Xeon).", "RPBE single point on a slab in our DFT code, with a search for lower electronic states, 2 runs (182 to 187 atoms): 44 to 55 s each on 16 vCPUs (AMD EPYC).", "rev-vdW-DF2 force constants of an adsorbate by finite differences in our DFT code (187 atoms): 2,169 s on 16 vCPUs (Intel Xeon)."]}